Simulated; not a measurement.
{"formula": "LiBaInF6", "space_group": "P-31c", "property": "spin–orbit splittings at the band edges", "method": {"name": "r²SCAN with spin–orbit coupling", "program": "dft", "known_error": "In our tests on 11 semiconductors with no atom heavier than tellurium, r²SCAN's split-off energies were typically 5% under the measured ones (in Carrier and Wei, arXiv:cond-mat/0403409), while its gaps are usually too narrow, and its spin splittings have had only one test against measurement (Sakano et al., arXiv:1205.3005)."}, "notes": ["The bands, and so the gap, were made self-consistent with spin–orbit coupling, with no atom moved.", "The crystal has an inversion, which with time reversal keeps every level twofold, so no band's spins are split.", "Coordinates of k are in the reciprocal axes of the conventional cell.", "The remaining notes are on the crystal's structure and ground state.", "The gap of a halide in r²SCAN is typically 25 to 35% too narrow, by our tests."], "values": {"r²SCAN_gap_without_the_coupling_eV": 6.4, "r²SCAN_gap_with_the_coupling_eV": 6.39, "valence_top_at": "near k = (0.16, 0.06, 0.14)", "conduction_bottom_at": "Γ", "valence_spin_splitting_meV": 0, "valence_spin_splitting_coefficient_α_eV_Å": 0, "conduction_spin_splitting_meV": 0, "conduction_spin_splitting_coefficient_α_eV_Å": 0}, "structure": {"cell": {"a": 5.411, "c": 11.264}, "sites": [["Li", "2c", "1/3", "2/3", 0.25], ["Ba", "2b", 0, 0, 0], ["In", "2d", "2/3", "1/3", 0.25], ["F", "12i", 0.0042, 0.3767, 0.1467]], "relaxed_in": "r²SCAN", "starting_structure": "a calculated one from the Alexandria database"}, "ground_state": {"method": "r²SCAN", "program": "dft", "energy_above_hull_meV_per_atom": 42, "magnetic_order": "none"}, "notes_on_the_results": {"notes": ["Without the coupling, neither edge is a threefold level that lies clear of the other bands, so no split-off energy is given."]}, "run_times": {"this_property": ["r²SCAN+SOC single point with band energies (18 atoms, 48 k-points, with a search for the band edges over many further k-points): 15 s on 16 vCPUs (AMD EPYC)."]}}